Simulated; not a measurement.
{"formula": "HfF4", "space_group": "I4_1/amd", "property": "Bader charges", "method": {"name": "r²SCAN, with Bader's analysis of the density", "program": "our DFT code", "known_error": "In our tests on over 100 crystals, our DFT code's and VASP's mean charges of an element differed by 0.01 e in the median, and by about 0.3 e at most, in perchlorates, where our DFT code's match a calculation with all the electrons."}, "notes": ["A Bader charge is not an oxidation state: in a salt it's usually smaller, and in an alloy it also counts how the atoms share the space.", "Our own script averages the atoms' charges, and gives any maximum of the density on a bond between two like atoms of a non-metal or metalloid to those atoms.", "The values leave out spin–orbit coupling.", "The remaining notes are on the crystal's structure and ground state.", "The gap of a halide in r²SCAN is typically 25 to 35% too narrow, by our tests."], "values": {"mean_charges_e": {"Hf": 2.94, "F": -0.73}, "mean_basin_volumes_Å3": {"Hf": 9.2, "F": 12.6}}, "structure": {"origin_choice": 2, "cell": {"a": 6.492, "c": 5.646}, "sites": [["Hf", "4a", 0, 0.75, 0.125], ["F", "16h", 0, 0.0607, 0.1916]], "relaxed_in": "r²SCAN", "starting_structure": "a calculated one from the Open Quantum Materials Database"}, "ground_state": {"method": "r²SCAN", "program": "our DFT code", "energy_above_hull_meV_per_atom": 49, "magnetic_order": "none"}, "notes_on_the_results": {"notes": ["The remaining notes are on the crystal's structure and ground state.", "The crystal's relaxation began in space group I-42d with 10 atoms in the primitive cell, and ended within 0.03 Å of the higher symmetry of space group I4_1/amd.", "The crystal lies 49 meV per atom above another structure of this formula, one built by analogy with a form of ZrF₄, in space group P4_2/m.", "Another structure of this formula, a measured one (COD 1539700) in space group C2/c, lies 43 meV per atom below the crystal."]}, "run_times": {"this_property": ["Our DFT code, r²SCAN single point with Bader charges (10 atoms, 7×7×7 k-mesh): 16 s on 4 vCPUs (Intel Xeon)."]}}